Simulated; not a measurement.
{"material": "AuIn₂ on In₂AsP(110)", "family": "metallic compounds on III–V and II–VI semiconductors", "design": {"semiconductor": "In2AsP", "face": "(110)", "contact": "AuIn2"}, "name": "AuIn₂ on In₂AsP(110)", "semiconductor": "In2AsP", "semiconductor_face": "(110)", "contact": "AuIn2", "contact_structure": "relaxed from COD 9009001", "contact_space_group": "Fm-3m", "spin": "none, so any magnetic order is left out", "terminating_element": null, "segregated_element": null, "method": "Periodic cells of alternating semiconductor and contact, each with two interfaces and its own orientation of the contact, which takes the strain. The learned potential PET-MAD chose each cell's endings and arrangement. Our DFT code then relaxed all but the semiconductor's middle in r²SCAN (with that build's own PAW datasets, at 480 eV). That build's own runs of the bulk crystals set its energies and levels against tables of the crystals' lattices, energies of formation and HSE06 band edges. Those tables and the comparison with measurements were made beforehand, with older builds of our DFT code. A barrier joins r²SCAN's Fermi level to the bulk's HSE06 band edges through the electrostatic potential in that middle, with spin–orbit coupling in the valence edge. It and the interface energy are means of the cell's two interfaces. The interface energy is against the bulk semiconductor and the strained contact, whose strain energy is the learned potential's, at the chemical potentials given, which are in the middle of any range that is left free, and against the pure element for any added atoms. That with no reservoir has each cell at the potentials that favour it least, of those that the two crystals allow with the difference between the two mixed elements held as given. A relaxation has settled once its forces are under 0.12 eV/Å and the next step promises under 0.03 eV, or once they are under 0.35 eV/Å and two steps have gained under 0.03 eV.", "check_against_measurements": {"summary": "This method failed its comparison with measurements on such contacts. Against 47 published barriers of cleanly laid contacts on III–V crystals, nearly all pure metals and two on an antimony-covered face, it was 0.30 eV off (root mean square), and 0.19 eV too low on average. The difference between two contacts on one crystal was 0.22 eV off, which is worse than the 0.17 eV of predicting none, though the difference between two semiconductors under one metal did beat that. These compounds, the ordered alloys and interface energies are unchecked. So these values are this method's, and aren't known to be a real contact's.", "properties": {}}, "notes": ["arsenic's chemical potential is against its layers as r²SCAN relaxed them, which lie much further apart than in grey arsenic", "every interface is clean and at 0 K; the search lets the outer 3 to 4 Å of each crystal mix, which for a reactive metal can take up most or all of the contact, as that may be only 11 Å thick", "the search is short and can miss the lowest arrangement, and the barriers have no image lowering or band bending", "the k-mesh is shifted to leave out the zone's centre, so states at a band's very edge aren't sampled; a negative barrier means that the Fermi level lies in the band, and its size is rough", "VASP supplied the band edges' small steps from the k-mesh to the true extrema, and the spin–orbit shift", "the two mixed elements' chemical potentials differ as the energies of formation of InAs and InP do, or as nearly as the contact allows", "In₂AsP is an ordered crystal, which stands for the alloy with equal parts"], "caution": "Some of these results are doubtful; see the notes after them.", "electron_barrier_eV": 0.12, "hole_barrier_eV": 0.63, "hse06_band_gap_eV": 0.75, "interface_energy_J_per_m2": 0.71, "interface_energy_with_no_reservoir_J_per_m2": 0.76, "values_are": "means over the cells", "cells_without_a_result": 0, "barrier_standard_error_eV": 0.1, "barrier_standard_error_is": "from the 0.14 eV by which such a contact's cells usually scatter", "chemical_potentials_against_the_elements_eV": {"In": -0.23, "As": -0.53, "P": -0.51, "Au": -0.47}, "cells": [{"contact_face": "(110)", "contact_strains_percent": [5.6, 5.5], "area_angstrom2": 102.0, "formula": "As28Au21In94P24", "electron_barrier_eV": 0.04, "hole_barrier_eV": 0.71, "interface_energy_J_per_m2": 0.67, "k_mesh": [4, 2, 1], "largest_force_eV_per_angstrom": 0.029, "relaxation_settled": true, "thickest_mixed_layer_angstrom": 0.0, "contact_atoms": 63, "contact_atoms_over_3.6_angstrom_from_the_semiconductors": 45, "structure_from_the_learned_potential": {"lattice_angstrom": [[8.496, 0.0, 0.0], [0.0, 12.002, 0.0], [-0.028, 6.018, 43.323]], "species": ["In", "In", "In", "In", "In", "Au", "Au", "Au", "In", "Au", "In", "In", "In", "Au", "In", "Au", "In", "In", "As", "As", "In", "As", "As", "In", "In", "In", "In", "In", "P", "In", "P", "P", "P", "In", "As", "As", "As", "As", "In", "In", "In", "In", "In", "P", "In", "In", "P", "In", "P", "P", "As", "As", "As", "As", "In", "In", "In", "In", "In", "P", "In", "P", "In", "P", "In", "P", "As", "As", "As", "As", "In", "In", "In", "In", "In", "P", "In", "P", "In", "P", "In", "P", "As", "As", "As", "As", "In", "In", "In", "In", "In", "P", "In", "P", "In", "P", "In", "P", "In", "In", "In", "As", "In", "As", "As", "As", "In", "P", "P", "P", "In", "P", "In", "In", "In", "In", "In", "As", "As", "In", "As", "As", "In", "In", "Au", "In", "Au", "In", "In", "In", "Au", "In", "Au", "Au", "Au", "In", "In", "In", "In", "In", "In", "In", "In", "In", "In", "In", "Au", "Au", "Au", "In", "In", "In", "In", "In", "In", "Au", "Au", "Au", "In", "In", "In", "In", "In", "In", "Au", "Au", "Au"], "cartesian_positions_angstrom": [[3.746, 6.198, -18.542], [0.666, 3.786, -18.486], [6.643, 2.068, -18.508], [6.258, 7.907, -18.516], [3.632, 0.027, -18.327], [0.832, 0.842, -18.318], [3.555, 9.116, -18.355], [6.544, 5.04, -18.31], [0.782, 9.952, -18.235], [2.18, 4.986, -16.606], [4.796, 4.014, -16.459], [5.25, 10.34, -16.429], [2.063, 7.792, -16.287], [7.602, 8.728, -16.258], [2.412, 1.88, -16.247], [5.4, 1.247, -16.145], [8.012, 5.97, -16.088], [7.921, -0.022, -16.041], [4.366, 10.558, -13.866], [8.311, 4.438, -13.89], [6.237, 2.715, -13.856], [4.232, 4.539, -13.846], [0.164, 10.661, -13.815], [2.263, 8.987, -13.768], [2.07, 3.014, -13.705], [6.548, 9.056, -13.651], [8.493, 5.982, -11.741], [4.266, 6.108, -11.735], [2.1, 7.494, -11.686], [4.257, 0.069, -11.686], [6.423, 7.493, -11.661], [6.38, 1.484, -11.622], [2.134, 1.524, -11.625], [8.514, 0.086, -11.613], [4.264, 4.543, -9.596], [4.237, 10.481, -9.584], [0.023, 4.502, -9.567], [8.506, 10.489, -9.539], [2.118, 8.924, -9.543], [6.375, 2.984, -9.536], [6.376, 8.956, -9.534], [2.157, 2.974, -9.513], [4.252, 0.035, -7.443], [6.368, 1.501, -7.438], [8.496, 6.049, -7.433], [4.253, 6.048, -7.433], [6.374, 7.496, -7.428], [8.497, 0.058, -7.423], [2.128, 7.488, -7.423], [2.136, 1.494, -7.423], [0.0, 10.502, -5.309], [0.0, 4.501, -5.309], [4.248, 10.502, -5.309], [4.248, 4.501, -5.309], [6.372, 8.954, -5.309], [6.372, 2.953, -5.309], [2.124, 8.954, -5.309], [2.124, 2.953, -5.309], [0.0, 0.047, -3.186], [6.372, 7.501, -3.186], [0.0, 6.048, -3.186], [6.372, 1.5, -3.186], [4.248, 0.047, -3.186], [2.124, 7.501, -3.186], [4.248, 6.048, -3.186], [2.124, 1.5, -3.186], [0.0, 10.502, -1.062], [0.0, 4.501, -1.062], [4.248, 10.502, -1.062], [4.248, 4.501, -1.062], [6.372, 8.954, -1.062], [6.372, 2.953, -1.062], [2.124, 8.954, -1.062], [2.124, 2.953, -1.062], [0.0, 0.047, 1.062], [6.372, 7.501, 1.062], [0.0, 6.048, 1.062], [6.372, 1.5, 1.062], [4.248, 0.047, 1.062], [2.124, 7.501, 1.062], [4.248, 6.048, 1.062], [2.124, 1.5, 1.062], [0.0, 10.502, 3.186], [0.0, 4.501, 3.186], [4.248, 10.502, 3.186], [4.248, 4.501, 3.186], [6.372, 8.954, 3.186], [6.372, 2.953, 3.186], [2.124, 8.954, 3.186], [2.124, 2.953, 3.186], [0.0, 0.047, 5.309], [6.372, 7.501, 5.309], [0.0, 6.048, 5.309], [6.372, 1.5, 5.309], [4.248, 0.047, 5.309], [2.124, 7.501, 5.309], [4.248, 6.048, 5.309], [2.124, 1.5, 5.309], [2.145, 8.984, 7.394], [6.363, 8.986, 7.408], [6.361, 2.958, 7.414], [8.492, 4.488, 7.431], [2.109, 2.934, 7.427], [0.009, 10.507, 7.45], [4.227, 4.489, 7.455], [4.255, 10.547, 7.477], [8.493, 6.099, 9.499], [6.356, 7.491, 9.498], [2.117, 7.53, 9.502], [6.402, 1.499, 9.542], [4.236, 6.07, 9.563], [2.08, 1.496, 9.564], [4.247, 0.11, 9.617], [8.47, 11.989, 9.625], [6.528, 3.065, 11.528], [2.054, 9.022, 11.577], [2.248, 2.989, 11.642], [0.15, 4.663, 11.694], [4.208, 10.556, 11.737], [6.204, 8.722, 11.729], [8.288, 10.43, 11.765], [4.346, 4.569, 11.753], [7.907, 5.96, 13.932], [7.999, 11.967, 13.956], [5.386, 7.237, 14.011], [2.392, 7.864, 14.106], [7.599, 2.72, 14.129], [2.055, 1.786, 14.157], [5.241, 4.327, 14.309], [4.779, 9.994, 14.347], [2.165, 10.975, 14.473], [0.772, 3.943, 16.111], [6.535, 11.036, 16.18], [3.541, 3.112, 16.23], [0.828, 6.834, 16.199], [3.622, 6.029, 16.197], [6.248, 1.899, 16.384], [6.637, 8.061, 16.369], [0.657, 9.783, 16.359], [3.728, 0.194, 16.408], [7.98, 0.047, 18.426], [2.31, 8.018, 18.413], [5.089, 4.101, 18.442], [2.047, 1.982, 18.43], [4.966, 9.965, 18.418], [7.818, 5.886, 18.418], [2.201, 10.979, 18.454], [5.053, 7.012, 18.441], [7.833, 3.001, 18.438], [3.715, 0.087, 20.597], [6.565, 8.068, 20.596], [0.859, 4.082, 20.598], [6.318, 1.921, 20.597], [0.671, 9.905, 20.598], [3.519, 5.945, 20.595], [6.462, 11.011, 20.595], [0.79, 6.995, 20.6], [3.584, 3.008, 20.598], [7.97, 0.06, 22.767], [2.299, 8.031, 22.787], [5.079, 4.116, 22.75], [2.037, 1.996, 22.768], [4.954, 9.98, 22.77], [7.809, 5.897, 22.78], [2.188, 10.993, 22.743], [5.039, 7.026, 22.75], [7.822, 3.015, 22.758]]}, "structure_relaxed_in_r2scan": {"lattice_angstrom": [[8.496, 0.0, 0.0], [0.0, 12.002, 0.0], [-0.019, 6.008, 43.392]], "species": ["In", "In", "In", "In", "In", "Au", "Au", "Au", "In", "Au", "In", "In", "In", "Au", "In", "Au", "In", "In", "As", "As", "In", "As", "As", "In", "In", "In", "In", "In", "P", "In", "P", "P", "P", "In", "As", "As", "As", "As", "In", "In", "In", "In", "In", "P", "In", "In", "P", "In", "P", "P", "As", "As", "As", "As", "In", "In", "In", "In", "In", "P", "In", "P", "In", "P", "In", "P", "As", "As", "As", "As", "In", "In", "In", "In", "In", "P", "In", "P", "In", "P", "In", "P", "As", "As", "As", "As", "In", "In", "In", "In", "In", "P", "In", "P", "In", "P", "In", "P", "In", "In", "In", "As", "In", "As", "As", "As", "In", "P", "P", "P", "In", "P", "In", "In", "In", "In", "In", "As", "As", "In", "As", "As", "In", "In", "Au", "In", "Au", "In", "In", "In", "Au", "In", "Au", "Au", "Au", "In", "In", "In", "In", "In", "In", "In", "In", "In", "In", "In", "Au", "Au", "Au", "In", "In", "In", "In", "In", "In", "Au", "Au", "Au", "In", "In", "In", "In", "In", "In", "Au", "Au", "Au"], "cartesian_positions_angstrom": [[3.736, 6.214, -18.578], [0.68, 3.777, -18.531], [6.628, 2.059, -18.535], [6.287, 7.901, -18.524], [3.633, 0.043, -18.355], [0.832, 0.862, -18.352], [3.548, 9.114, -18.388], [6.533, 5.016, -18.365], [0.756, 9.986, -18.247], [2.177, 4.991, -16.645], [4.801, 4.055, -16.45], [5.248, 10.356, -16.432], [2.041, 7.786, -16.322], [7.608, 8.735, -16.263], [2.412, 1.933, -16.278], [5.379, 1.271, -16.172], [8.018, 5.944, -16.138], [7.916, 0.028, -16.046], [4.381, 10.518, -13.847], [8.297, 4.428, -13.897], [6.226, 2.696, -13.853], [4.245, 4.523, -13.812], [0.167, 10.653, -13.831], [2.268, 8.972, -13.788], [2.067, 3.027, -13.695], [6.56, 9.034, -13.648], [8.486, 5.964, -11.752], [4.261, 6.114, -11.726], [2.087, 7.485, -11.695], [4.253, 0.05, -11.693], [6.426, 7.483, -11.647], [6.372, 1.468, -11.616], [2.132, 1.511, -11.624], [8.509, 0.072, -11.629], [4.26, 4.54, -9.591], [4.23, 10.475, -9.58], [0.022, 4.495, -9.565], [8.505, 10.49, -9.538], [2.111, 8.916, -9.556], [6.373, 2.982, -9.544], [6.377, 8.96, -9.536], [2.156, 2.967, -9.518], [4.251, 0.031, -7.449], [6.366, 1.501, -7.434], [8.498, 6.045, -7.44], [4.252, 6.046, -7.438], [6.374, 7.496, -7.425], [8.496, 0.056, -7.429], [2.126, 7.491, -7.421], [2.135, 1.492, -7.418], [0.0, 10.502, -5.309], [0.0, 4.501, -5.309], [4.248, 10.502, -5.309], [4.248, 4.501, -5.309], [6.372, 8.954, -5.309], [6.372, 2.953, -5.309], [2.124, 8.954, -5.309], [2.124, 2.953, -5.309], [0.0, 0.047, -3.186], [6.372, 7.501, -3.186], [0.0, 6.048, -3.186], [6.372, 1.5, -3.186], [4.248, 0.047, -3.186], [2.124, 7.501, -3.186], [4.248, 6.048, -3.186], [2.124, 1.5, -3.186], [0.0, 10.502, -1.062], [0.0, 4.501, -1.062], [4.248, 10.502, -1.062], [4.248, 4.501, -1.062], [6.372, 8.954, -1.062], [6.372, 2.953, -1.062], [2.124, 8.954, -1.062], [2.124, 2.953, -1.062], [0.0, 0.047, 1.062], [6.372, 7.501, 1.062], [0.0, 6.048, 1.062], [6.372, 1.5, 1.062], [4.248, 0.047, 1.062], [2.124, 7.501, 1.062], [4.248, 6.048, 1.062], [2.124, 1.5, 1.062], [0.0, 10.502, 3.186], [0.0, 4.501, 3.186], [4.248, 10.502, 3.186], [4.248, 4.501, 3.186], [6.372, 8.954, 3.186], [6.372, 2.953, 3.186], [2.124, 8.954, 3.186], [2.124, 2.953, 3.186], [0.0, 0.047, 5.309], [6.372, 7.501, 5.309], [0.0, 6.048, 5.309], [6.372, 1.5, 5.309], [4.248, 0.047, 5.309], [2.124, 7.501, 5.309], [4.248, 6.048, 5.309], [2.124, 1.5, 5.309], [2.145, 8.98, 7.401], [6.366, 8.988, 7.415], [6.363, 2.967, 7.415], [8.494, 4.491, 7.421], [2.105, 2.928, 7.438], [0.011, 10.503, 7.438], [4.221, 4.487, 7.445], [4.253, 10.545, 7.464], [8.492, 6.085, 9.503], [6.354, 7.477, 9.486], [2.117, 7.517, 9.498], [6.408, 1.487, 9.52], [4.237, 6.058, 9.559], [2.073, 1.488, 9.566], [4.245, 0.116, 9.596], [8.468, 11.973, 9.622], [6.541, 3.043, 11.514], [2.047, 9.038, 11.56], [2.255, 2.977, 11.654], [0.152, 4.654, 11.697], [4.221, 10.537, 11.687], [6.2, 8.705, 11.721], [8.274, 10.431, 11.762], [4.363, 4.528, 11.713], [7.897, 6.025, 13.909], [8.004, 11.948, 13.995], [5.36, 7.263, 14.03], [2.396, 7.924, 14.13], [7.599, 2.737, 14.122], [2.025, 1.782, 14.177], [5.235, 4.349, 14.295], [4.781, 10.041, 14.32], [2.164, 10.99, 14.491], [0.746, 3.988, 16.101], [6.52, 11.015, 16.216], [3.53, 3.112, 16.24], [0.817, 6.863, 16.205], [3.615, 6.041, 16.206], [6.266, 1.897, 16.373], [6.619, 8.062, 16.384], [0.667, 9.779, 16.376], [3.719, 0.214, 16.427], [7.973, 0.059, 18.434], [2.301, 8.023, 18.424], [5.081, 4.092, 18.434], [2.066, 1.986, 18.441], [4.943, 9.966, 18.421], [7.833, 5.903, 18.417], [2.178, 10.986, 18.496], [5.054, 7.01, 18.475], [7.833, 3.008, 18.453], [3.712, 0.085, 20.615], [6.583, 8.045, 20.615], [0.852, 4.078, 20.614], [6.321, 1.93, 20.616], [0.642, 9.893, 20.615], [3.518, 5.926, 20.615], [6.433, 11.009, 20.614], [0.812, 6.965, 20.615], [3.599, 3.023, 20.615], [7.967, 0.062, 22.797], [2.294, 8.024, 22.809], [5.077, 4.096, 22.8], [2.067, 1.992, 22.795], [4.942, 9.973, 22.812], [7.834, 5.908, 22.818], [2.176, 10.991, 22.736], [5.051, 7.015, 22.756], [7.832, 3.013, 22.779]]}}, {"contact_face": "(111)", "contact_strains_percent": [5.6, 3.3], "area_angstrom2": 102.0, "formula": "As28Au16In90P24", "electron_barrier_eV": 0.2, "hole_barrier_eV": 0.55, "interface_energy_J_per_m2": 0.74, "k_mesh": [4, 2, 1], "largest_force_eV_per_angstrom": 0.055, "relaxation_settled": true, "thickest_mixed_layer_angstrom": 0.0, "contact_atoms": 54, "contact_atoms_over_3.6_angstrom_from_the_semiconductors": 40, "structure_from_the_learned_potential": {"lattice_angstrom": [[-8.496, 0.0, 0.0], [-4.248, -12.002, 0.0], [2.978, 4.108, 41.408]], "species": ["Au", "Au", "Au", "Au", "Au", "In", "In", "In", "In", "In", "In", "In", "In", "In", "In", "In", "As", "As", "In", "As", "As", "In", "P", "In", "In", "P", "P", "In", "In", "P", "As", "As", "In", "In", "In", "As", "As", "In", "P", "In", "In", "In", "In", "P", "P", "P", "As", "As", "As", "As", "In", "In", "In", "In", "In", "P", "In", "P", "In", "P", "In", "P", "As", "As", "As", "As", "In", "In", "In", "In", "In", "P", "In", "P", "In", "P", "In", "P", "As", "As", "As", "As", "In", "In", "In", "In", "In", "P", "In", "P", "In", "P", "In", "P", "In", "In", "As", "As", "As", "In", "In", "As", "P", "In", "P", "In", "In", "P", "In", "P", "As", "In", "In", "As", "In", "In", "As", "As", "In", "In", "In", "In", "Au", "In", "In", "In", "In", "In", "Au", "Au", "Au", "Au", "Au", "In", "In", "In", "In", "In", "In", "In", "In", "In", "In", "Au", "Au", "Au", "Au", "Au", "In", "In", "In", "In", "In", "In", "In", "In", "In", "In"], "cartesian_positions_angstrom": [[-8.582, -8.058, -18.225], [-8.512, -3.065, -18.143], [-4.222, -5.406, -18.037], [-4.331, -10.231, -18.021], [-4.241, -0.602, -18.028], [-7.087, -0.858, -17.264], [-11.346, -7.912, -17.375], [-2.737, -2.915, -17.086], [-7.022, -10.086, -16.904], [-6.43, -4.554, -16.378], [-8.678, -6.326, -16.042], [-9.272, -11.432, -15.475], [-3.024, -5.502, -15.462], [-4.103, -10.97, -15.305], [-6.207, -9.193, -13.925], [-2.22, -2.907, -13.939], [-8.522, -1.397, -13.967], [-4.107, -7.437, -13.91], [-6.398, -3.05, -13.895], [-4.363, -1.358, -13.765], [-8.4, -7.67, -13.786], [-10.573, -9.203, -13.702], [-2.098, -4.438, -11.791], [-8.485, -5.955, -11.746], [-4.222, -5.921, -11.734], [-6.369, -4.484, -11.736], [-6.325, -10.504, -11.678], [-0.01, -0.041, -11.663], [-8.478, -11.922, -11.575], [-10.644, -10.553, -11.534], [-8.499, -7.477, -9.585], [-4.245, -7.451, -9.581], [-6.36, -9.018, -9.573], [-6.351, -3.076, -9.568], [-2.102, -3.094, -9.573], [-4.216, -1.539, -9.52], [-8.482, -1.55, -9.53], [-10.634, -9.012, -9.498], [-6.366, -10.486, -7.448], [-8.488, -5.956, -7.436], [-8.484, -11.951, -7.425], [-4.249, -5.946, -7.426], [-4.25, -11.952, -7.433], [-2.117, -4.514, -7.431], [-6.369, -4.505, -7.429], [-10.616, -10.506, -7.414], [-8.496, -7.501, -5.309], [-4.248, -7.501, -5.309], [-4.248, -1.5, -5.309], [-8.496, -1.5, -5.309], [-10.62, -9.049, -5.309], [-6.372, -9.049, -5.309], [-6.372, -3.048, -5.309], [-2.124, -3.048, -5.309], [-8.496, -5.954, -3.186], [-10.62, -10.502, -3.186], [-4.248, -5.954, -3.186], [-6.372, -10.502, -3.186], [-8.496, -11.955, -3.186], [-6.372, -4.501, -3.186], [-4.248, -11.955, -3.186], [-2.124, -4.501, -3.186], [-8.496, -7.501, -1.062], [-4.248, -7.501, -1.062], [-4.248, -1.5, -1.062], [-8.496, -1.5, -1.062], [-10.62, -9.049, -1.062], [-6.372, -9.049, -1.062], [-6.372, -3.048, -1.062], [-2.124, -3.048, -1.062], [-8.496, -5.954, 1.062], [-10.62, -10.502, 1.062], [-4.248, -5.954, 1.062], [-6.372, -10.502, 1.062], [-8.496, -11.955, 1.062], [-6.372, -4.501, 1.062], [-4.248, -11.955, 1.062], [-2.124, -4.501, 1.062], [-8.496, -7.501, 3.186], [-4.248, -7.501, 3.186], [-4.248, -1.5, 3.186], [-8.496, -1.5, 3.186], [-10.62, -9.049, 3.186], [-6.372, -9.049, 3.186], [-6.372, -3.048, 3.186], [-2.124, -3.048, 3.186], [-8.496, -5.954, 5.309], [-10.62, -10.502, 5.309], [-4.248, -5.954, 5.309], [-6.372, -10.502, 5.309], [-8.496, -11.955, 5.309], [-6.372, -4.501, 5.309], [-4.248, -11.955, 5.309], [-2.124, -4.501, 5.309], [-2.112, -3.02, 7.395], [-10.636, -9.045, 7.402], [-8.491, -7.54, 7.419], [-4.256, -1.502, 7.42], [-4.257, -7.498, 7.442], [-6.362, -9.07, 7.44], [-6.398, -3.046, 7.446], [-8.499, -1.458, 7.492], [-2.088, -4.53, 9.456], [-8.493, -11.923, 9.514], [-10.63, -10.486, 9.532], [-4.265, -5.911, 9.539], [-8.501, -6.049, 9.565], [-6.424, -4.519, 9.57], [-4.277, -11.953, 9.669], [-6.382, -10.448, 9.63], [-4.327, -1.703, 11.476], [-10.692, -8.956, 11.606], [-2.122, -3.189, 11.648], [-4.295, -7.342, 11.759], [-6.446, -9.021, 11.818], [-6.529, -3.232, 11.819], [-8.555, -7.406, 11.869], [-8.494, -1.381, 11.973], [-11.891, -11.036, 13.252], [-8.662, -4.942, 13.23], [-3.511, -5.349, 13.398], [-3.971, -0.2, 13.522], [-6.083, -10.614, 13.988], [-5.647, -3.669, 14.816], [-1.224, -1.423, 14.837], [-5.573, -8.28, 15.236], [-9.782, -10.761, 15.452], [-9.888, -6.384, 15.464], [-8.445, -3.777, 15.897], [-4.182, -6.005, 16.088], [-4.096, -11.078, 16.091], [-4.138, -1.453, 16.059], [-8.285, -8.526, 16.308], [-2.699, -3.701, 16.905], [-6.948, -1.462, 16.728], [-6.907, -10.982, 16.922], [-11.349, -8.589, 16.994], [-6.957, -6.001, 16.849], [-8.415, -8.495, 19.075], [-4.145, -6.097, 18.9], [-8.473, -3.715, 18.78], [-4.097, -1.312, 18.847], [-4.152, -10.963, 18.881], [-6.958, -10.922, 19.741], [-11.214, -8.528, 19.794], [-7.007, -6.078, 19.64], [-2.746, -3.672, 19.802], [-6.955, -1.37, 19.553], [-9.856, -6.043, 20.588], [-5.576, -3.709, 20.435], [-1.248, -1.34, 20.566], [-9.811, -10.984, 20.477], [-5.515, -8.521, 20.541], [-6.876, -10.96, 22.511], [-11.252, -8.454, 22.614], [-7.047, -6.259, 22.438], [-2.866, -3.543, 22.696], [-6.903, -1.298, 22.446]]}, "structure_relaxed_in_r2scan": {"lattice_angstrom": [[-8.496, 0.0, 0.0], [-4.248, -12.002, 0.0], [2.96, 4.139, 41.477]], "species": ["Au", "Au", "Au", "Au", "Au", "In", "In", "In", "In", "In", "In", "In", "In", "In", "In", "In", "As", "As", "In", "As", "As", "In", "P", "In", "In", "P", "P", "In", "In", "P", "As", "As", "In", "In", "In", "As", "As", "In", "P", "In", "In", "In", "In", "P", "P", "P", "As", "As", "As", "As", "In", "In", "In", "In", "In", "P", "In", "P", "In", "P", "In", "P", "As", "As", "As", "As", "In", "In", "In", "In", "In", "P", "In", "P", "In", "P", "In", "P", "As", "As", "As", "As", "In", "In", "In", "In", "In", "P", "In", "P", "In", "P", "In", "P", "In", "In", "As", "As", "As", "In", "In", "As", "P", "In", "P", "In", "In", "P", "In", "P", "As", "In", "In", "As", "In", "In", "As", "As", "In", "In", "In", "In", "Au", "In", "In", "In", "In", "In", "Au", "Au", "Au", "Au", "Au", "In", "In", "In", "In", "In", "In", "In", "In", "In", "In", "Au", "Au", "Au", "Au", "Au", "In", "In", "In", "In", "In", "In", "In", "In", "In", "In"], "cartesian_positions_angstrom": [[-8.629, -7.951, -18.21], [-8.604, -2.979, -18.211], [-4.252, -5.366, -18.052], [-4.328, -10.234, -18.062], [-4.351, -0.61, -18.035], [-7.131, -0.773, -17.328], [-11.371, -7.896, -17.333], [-2.78, -2.883, -17.153], [-7.032, -10.024, -16.962], [-6.387, -4.614, -16.35], [-8.719, -6.29, -15.987], [-9.225, -11.436, -15.476], [-3.048, -5.488, -15.487], [-4.137, -10.953, -15.315], [-6.204, -9.225, -13.919], [-2.183, -2.977, -13.938], [-8.513, -1.415, -13.989], [-4.113, -7.456, -13.916], [-6.364, -3.038, -13.892], [-4.305, -1.38, -13.78], [-8.371, -7.685, -13.757], [-10.548, -9.202, -13.727], [-2.09, -4.452, -11.757], [-8.473, -5.956, -11.74], [-4.206, -5.947, -11.736], [-6.353, -4.491, -11.739], [-6.326, -10.524, -11.663], [-0.01, -0.059, -11.681], [-8.476, -11.945, -11.589], [-10.644, -10.567, -11.558], [-8.497, -7.486, -9.583], [-4.243, -7.463, -9.574], [-6.359, -9.027, -9.577], [-6.347, -3.08, -9.576], [-2.1, -3.088, -9.567], [-4.219, -1.538, -9.517], [-8.477, -1.549, -9.533], [-10.63, -9.027, -9.518], [-6.363, -10.489, -7.445], [-8.486, -5.962, -7.44], [-8.482, -11.951, -7.427], [-4.246, -5.95, -7.431], [-4.245, -11.954, -7.438], [-2.115, -4.515, -7.426], [-6.368, -4.506, -7.43], [-10.614, -10.506, -7.417], [-8.496, -7.501, -5.309], [-4.248, -7.501, -5.309], [-4.248, -1.5, -5.309], [-8.496, -1.5, -5.309], [-10.62, -9.049, -5.309], [-6.372, -9.049, -5.309], [-6.372, -3.048, -5.309], [-2.124, -3.048, -5.309], [-8.496, -5.954, -3.186], [-10.62, -10.502, -3.186], [-4.248, -5.954, -3.186], [-6.372, -10.502, -3.186], [-8.496, -11.955, -3.186], [-6.372, -4.501, -3.186], [-4.248, -11.955, -3.186], [-2.124, -4.501, -3.186], [-8.496, -7.501, -1.062], [-4.248, -7.501, -1.062], [-4.248, -1.5, -1.062], [-8.496, -1.5, -1.062], [-10.62, -9.049, -1.062], [-6.372, -9.049, -1.062], [-6.372, -3.048, -1.062], [-2.124, -3.048, -1.062], [-8.496, -5.954, 1.062], [-10.62, -10.502, 1.062], [-4.248, -5.954, 1.062], [-6.372, -10.502, 1.062], [-8.496, -11.955, 1.062], [-6.372, -4.501, 1.062], [-4.248, -11.955, 1.062], [-2.124, -4.501, 1.062], [-8.496, -7.501, 3.186], [-4.248, -7.501, 3.186], [-4.248, -1.5, 3.186], [-8.496, -1.5, 3.186], [-10.62, -9.049, 3.186], [-6.372, -9.049, 3.186], [-6.372, -3.048, 3.186], [-2.124, -3.048, 3.186], [-8.496, -5.954, 5.309], [-10.62, -10.502, 5.309], [-4.248, -5.954, 5.309], [-6.372, -10.502, 5.309], [-8.496, -11.955, 5.309], [-6.372, -4.501, 5.309], [-4.248, -11.955, 5.309], [-2.124, -4.501, 5.309], [-2.114, -3.032, 7.412], [-10.636, -9.041, 7.403], [-8.494, -7.535, 7.416], [-4.257, -1.507, 7.418], [-4.258, -7.494, 7.437], [-6.363, -9.063, 7.441], [-6.398, -3.051, 7.451], [-8.502, -1.465, 7.479], [-2.089, -4.539, 9.478], [-8.496, -11.92, 9.51], [-10.631, -10.482, 9.518], [-4.26, -5.934, 9.556], [-8.5, -6.061, 9.576], [-6.422, -4.53, 9.559], [-4.266, -11.958, 9.655], [-6.377, -10.458, 9.612], [-4.322, -1.708, 11.464], [-10.695, -8.972, 11.609], [-2.121, -3.199, 11.681], [-4.307, -7.366, 11.777], [-6.449, -9.032, 11.793], [-6.516, -3.227, 11.804], [-8.553, -7.411, 11.882], [-8.49, -1.385, 11.938], [-11.888, -11.059, 13.267], [-8.603, -4.929, 13.244], [-3.528, -5.348, 13.419], [-3.981, -0.184, 13.502], [-6.092, -10.628, 13.959], [-5.64, -3.638, 14.836], [-1.236, -1.418, 14.898], [-5.498, -8.318, 15.261], [-9.774, -10.785, 15.479], [-9.833, -6.389, 15.434], [-8.421, -3.781, 15.932], [-4.099, -6.02, 16.098], [-4.111, -11.018, 16.064], [-4.133, -1.43, 16.05], [-8.224, -8.563, 16.244], [-2.679, -3.699, 16.927], [-6.966, -1.432, 16.761], [-6.892, -10.984, 16.98], [-11.284, -8.592, 17.006], [-6.903, -6.018, 16.847], [-8.412, -8.485, 19.013], [-4.139, -6.074, 18.896], [-8.468, -3.728, 18.789], [-4.099, -1.287, 18.829], [-4.172, -10.961, 18.846], [-6.973, -10.935, 19.792], [-11.234, -8.519, 19.787], [-6.988, -6.097, 19.647], [-2.732, -3.666, 19.808], [-6.971, -1.385, 19.564], [-9.852, -6.064, 20.635], [-5.562, -3.737, 20.517], [-1.245, -1.348, 20.656], [-9.842, -10.994, 20.494], [-5.541, -8.539, 20.634], [-7.023, -10.958, 22.543], [-11.36, -8.362, 22.602], [-7.039, -6.171, 22.446], [-2.849, -3.574, 22.687], [-6.97, -1.257, 22.465]]}}], "notes_on_the_results": {"notes": ["at electron barriers under 0.10 eV the Fermi level is inside r²SCAN's own conduction band, whose electrons may hold the barrier up", "the search could add or remove atoms at the chemical potentials given, as if from a reservoir, and the interface energy includes what that gained; had the two crystals been their only source, with pure elements left over or the alloy's proportions shifted, the same cells would give 0.76 J/m², or less if those elements reacted in turn"]}, "run_times": ["structure search with the learned potential PET-MAD, 2 runs (158 to 167 atoms): 591 to 637 s each on 16 vCPUs (Intel Xeon).", "r²SCAN relaxation of a contact's cell in our DFT code, 2 runs (158 to 167 atoms): 109 to 125 s each on 32 vCPUs (AMD EPYC).", "r²SCAN single point of a contact's cell in our DFT code, 2 runs (158 to 167 atoms): 72 to 109 s each on 32 vCPUs (AMD EPYC).", "r²SCAN single point of the bulk semiconductor in our DFT code (4 atoms): 8 s on 16 vCPUs (Intel Xeon).", "r²SCAN single points of the bulk references in our DFT code, 6 runs (1 to 4 atoms): 4 to 11 s each on 8 vCPUs (AMD EPYC, Intel Xeon)."]}